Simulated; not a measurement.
{"formula": "Fe4Ni5", "space_group": "I4/mmm", "property": "magnetic moments under pressure", "method": {"name": "r²SCAN, from cells of slightly less and more volume with the shape and atoms relaxed, at 0 K", "program": "dft", "known_error": "In our tests of r²SCAN on three strongly magnetic metals, the net moment's fall with pressure was within 12% of the measured one in two of them, but three times too small in YFe₂, and in 29 crystals whose d ln m/d ln V was 1 or more, another meta-GGA found no magnetic order in half, and typically differed by a factor of two in the rest."}, "notes": ["The remaining notes are on the crystal's structure and ground state.", "r²SCAN puts the magnetic metals Cr, Fe and Co too low in energy beside many of their compounds, so one that has been made can seem unstable, most of all where that element is among its competing phases.", "r²SCAN can give a metal moments that are too large, or that the real one lacks, and can choose the wrong order."], "caution": "Some of these results are doubtful; see the notes after them.", "values": {"log_moment_slope_with_log_volume": 0.72, "hydrostatic_bulk_modulus_GPa": 185}, "structure": {"cell": {"a": 7.621, "c": 3.467}, "sites": [["Fe", "8i", 0.3248, 0, 0], ["Ni", "2a", 0, 0, 0], ["Ni", "8h", 0.3354, 0.3354, 0]], "relaxed_in": "r²SCAN", "starting_structure": "a calculated one from the Alexandria database"}, "ground_state": {"method": "r²SCAN", "program": "dft", "energy_above_hull_meV_per_atom": 30, "magnetic_order": "ferromagnetic"}, "notes_on_the_results": {"notes": ["With 2% less and more volume (steps of 0.02 in ln V), and the shape and atoms relaxed, in the same magnetic order, the pressure changes by +3.83 and −3.57 GPa, which is a bulk modulus of 185 GPa. Each 1% of volume changes a by 0.25% and c by 0.49%.", "The integral of the spin density's size, which is 1.96 μB per atom, changes by −1.55% when squeezed and by +1.32% when stretched, so d ln m/d ln V is 0.72. The net moment changes by −0.236 and +0.189 μB per formula unit.", "Its elastic constants didn't settle whether the structure is mechanically stable, and these results are for it with its symmetry kept.", "The remaining notes are on the crystal's structure and ground state.", "The crystal's relaxation moved far from the starting structure.", "The crystal's relaxation began in space group I4/m with 9 atoms in the primitive cell, and ended within 0.03 Å of the higher symmetry of space group I4/mmm."]}, "run_times": {"this_property": ["r²SCAN relaxation in a fixed cell, 7 runs (9 atoms, 1,029 k-points, spin-polarised): from 16 s to 49 s (both of those: 3 steps) on 16 vCPUs (Intel Xeon), summing to 3.8 min."]}}